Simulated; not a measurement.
{"formula": "SmOBr", "space_group": "P4/nmm", "property": "effective masses", "method": {"name": "r²SCAN+rVV10 without spin–orbit coupling or phonons, as the bare bands' conductivity masses, averaged over each edge's carriers at 300 K", "program": "Our DFT code and BoltzTraP2 26.3.1", "known_error": "We have no test with 4f electrons in the core, and in our tests against HSE06 with spin–orbit coupling, r²SCAN's mean masses were 8% off for the electrons of 12 semiconductors and 13% off for the holes of nine, which were mostly too light."}, "notes": ["A carrier's mass is the harmonic mean over directions.", "The distance to the next band is the least at one k-point, among the states within 0.1 eV of the edge.", "Real 4f levels, which are left out, can lie within the gap, and then take the place of a band edge.", "The remaining notes are on the crystal's structure and ground state.", "Sm is calculated as trivalent, with its 4f electrons held in the core, so their moment and levels are left out. Its PAW file is pslibrary's, regenerated with an added f projector that was set by agreement with VASP.", "The gap in r²SCAN+rVV10 is usually too narrow, but the 4f levels that are left out, above all Pr's and Tb's, can really lie inside a wide gap, and make the real one narrower still."], "values": {"electron_mass_mₑ": 0.74, "electron_masses_by_direction_mₑ": {"in the ab plane": 0.66, "along c": 0.98}, "electron_density_of_states_mass_mₑ": 0.74, "effective_density_of_conduction_states_at_300_K_per_cm3": 1.6e+19, "conduction_bottom_at": "Γ", "distance_to_the_next_conduction_band_eV": 0.31, "hole_mass_mₑ": 1.9, "hole_masses_by_direction_mₑ": {"in the ab plane": 2.1, "along c": 1.6}, "hole_density_of_states_mass_mₑ": 3.8, "effective_density_of_valence_states_at_300_K_per_cm3": 1.8e+20, "valence_top_at": "Γ", "distance_to_the_next_valence_band_eV": 0.0}, "structure": {"origin_choice": 2, "cell": {"a": 3.94, "c": 7.909}, "sites": [["Sm", "2c", 0.25, 0.25, 0.1479], ["O", "2a", 0.75, 0.25, 0], ["Br", "2c", 0.25, 0.25, 0.6531]], "relaxed_in": "r²SCAN+rVV10", "starting_structure": "a measured one from the Crystallography Open Database"}, "ground_state": {"method": "r²SCAN+rVV10", "program": "our DFT code", "energy_above_hull_meV_per_atom": 0, "magnetic_order_without_4f_moments": "none"}, "run_times": {"this_property": ["Our DFT code, r²SCAN+rVV10 single point with band energies, 3 runs (6 atoms, 64 k-points): from 7 s (bands at 32 k-points) to 15 s (bands at 215 k-points) on 4 vCPUs, summing to 30 s.", "Our DFT code, r²SCAN+rVV10 single point with band energies, 3 runs (6 atoms, 64 k-points): from 6 s (bands at 255 k-points) to 7 s (bands at 320 k-points) on 16 vCPUs (AMD EPYC), summing to 19 s.", "BoltzTraP2, band interpolation and Boltzmann transport (6 atoms, 5 bands, 530 irreducible k-points): 21 s on 4 vCPUs (AMD EPYC).", "Together these used 8.5 vCPU-minutes."]}}